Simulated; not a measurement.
{"formula": "C2H5KN3O3PS2", "space_group": "P-1", "property": "surface energy and band edges", "of": {"face": "(0 1 0)", "termination": "H, with HO at 0.14 Å beneath it as cut"}, "method": {"name": "r²SCAN+rVV10 on a slab, with HSE06 for the band edges that are marked so", "program": "dft", "known_error": "In our tests on ten faces, ionisation energies were on average 0.4 eV off in HSE06 and 0.8 in r²SCAN, and up to 1.1 and 1.7 too low (MgO), and seven faces' affinities 0.3 and 0.4 eV off on average, and up to 0.9 and 1.2; the surface energy is untested."}, "notes": ["The band edges are the crystal's own, and leave out the face's states in the gap.", "The slab is bare and stoichiometric. A learned potential (PET-OMat) chose its cut and starting positions, from which r²SCAN+rVV10 relaxed it, with its middle held. A reconstruction may have been missed.", "The remaining notes are on the crystal's structure and ground state.", "The gap in r²SCAN+rVV10 is typically 20 to 30% too narrow, by our tests."], "structure": {"cell": {"a": 6.591, "b": 6.744, "c": 10.273, "alpha": 89.79, "beta": 75.93, "gamma": 81.79}, "sites": [["K", "2i", 0.1599, 0.3774, 0.2155], ["C", "2i", 0.2089, 0.9686, 0.6238], ["C", "2i", 0.3056, 0.2896, 0.53], ["P", "2i", 0.4112, 0.1792, 0.761], ["O", "2i", 0.114, 0.8267, 0.6131], ["O", "2i", 0.2965, 0.4063, 0.4378], ["O", "2i", 0.4178, 0.6853, 0.8929], ["N", "2i", 0.1831, 0.1377, 0.5499], ["N", "2i", 0.3446, 0.9666, 0.7042], ["N", "2i", 0.4332, 0.3008, 0.614], ["H", "2i", 0.078, 0.1402, 0.4902], ["H", "2i", 0.3385, 0.5715, 0.9058], ["H", "2i", 0.3536, 0.8457, 0.7658], ["H", "2i", 0.3883, 0.7512, 0.9817], ["H", "2i", 0.4664, 0.5924, 0.4065], ["S", "2i", 0.1665, 0.3106, 0.9014], ["S", "2i", 0.3103, 0.8688, 0.1988]], "relaxed_in": "r²SCAN+rVV10", "starting_structure": "a calculated one from the Materials Project", "slab": {"atoms": 102, "thickness_A": 20.0, "surface_cell": {"a": 6.59, "b": 10.27, "gamma": 104.1}}}, "values": {"surface_energy_J_per_m2": 0.26, "ionisation_energy_eV": 5.74, "electron_affinity_eV": 1.87, "ionisation_energy_hse06_eV": 6.21, "electron_affinity_hse06_eV": 1.51, "gap_at_face_eV": 3.66, "filled_surface_states_above_valence_top_eV": 0.2, "tensile_surface_stress_averaged_over_directions_N_per_m": 0.1, "outer_atoms_move_out_from_slab_middle_A": {"H": -0.23}}, "ground_state": {"method": "r²SCAN+rVV10", "program": "dft", "energy_above_hull_meV_per_atom": 96, "magnetic_order": "none"}, "notes_on_the_results": {"notes": ["The cut breaks 6.1 K–S (3.23 to 3.58 Å) bonds per nm², besides 3.0 H···O (1.78 Å) and 3.0 H···S (2.23 Å) hydrogen bonds, for the two new faces together."]}, "run_times": {"this_property": ["The learned potential PET-OMat, first guess at the structure, which DFT may not use (34 atoms): 20 s on 4 vCPUs (AMD EPYC).", "The learned potential PET-OMat, screening and relaxations of candidate slabs, 4 runs: from 2.5 min (at most 128 atoms, 1 face) to 13 min (at most 128 atoms, 13 faces) on 16 vCPUs (AMD EPYC), summing to 26 min.", "r²SCAN+rVV10 relaxation in a fixed cell, 6 runs (cell with vacuum): from 30 s (102 atoms, 9 k-points, 3 steps) to 81 s (170 atoms, 4 k-points, 7 steps) on 16 vCPUs (AMD EPYC), summing to 5.0 min.", "r²SCAN+rVV10 single point, 12 runs: from 8 s (34 atoms, 24 k-points) to 65 s (170 atoms, 4 k-points, cell with vacuum) on 16 vCPUs, summing to 4.6 min.", "r²SCAN+rVV10 single point with band energies, 5 runs: from 6 s (34 atoms, 12 k-points, bands at 1 k-point) to 1.7 min (170 atoms, 4 k-points, bands at 14 k-points, cell with vacuum) on 16 vCPUs, summing to 3.8 min.", "HSE06 single point with band energies (34 atoms, 12 k-points, bands at 3 k-points): 18 s on 16 vCPUs (AMD EPYC).", "HSE06 single point, 3 runs (4 k-points, cell with vacuum): from 47 s (68 atoms) to 1.7 min (102 atoms) on 16 vCPUs (AMD EPYC), summing to 3.4 min.", "Together these used 11 vCPU-hours.", "These runs were for 3 cuts of its faces together."]}}